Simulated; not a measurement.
{"material": "amorphous Ga₀.₉Ti₀.₁O₁.₁₃N₀.₂₈ on Ge", "family": "amorphous insulators on silicon, germanium and other cubic channels", "design": {"channel": "Ge", "host": "Ga", "guest": "Ti", "share": 0.1, "nitrogen": 0.2}, "what": "band alignment of amorphous Ga₀.₉Ti₀.₁O₁.₁₃N₀.₂₈ and Ge(001), as the mean of 10 stacks", "method": "A stack is periodic, with two abrupt interfaces on Ge(001), and has no native oxide, interlayer, hydrogen or fixed charge. The insulator has just enough extra anions to take the electrons of the faces' cut bonds. The insulator was melted and quenched between the faces by the learned potential PET-MAD, with every mass set to 25 u, under restraints that keep the channel whole, its back bonds free of anions, the anions apart and the film unpolarised. Then r²SCAN relaxed it for up to about eight steps at one k-point, with the channel's inner planes held, and lined up the two sides by the potentials at their atoms. The insulator's edges are medians over 6 cells of the glass alone, which PET-MAD quenched and r²SCAN relaxed. They are from PBE0 with 1/ε∞ of exact exchange, in one snapshot of PET-MAD's zero-point and 300 K vibrations. The channel's edges are HSE06's at r²SCAN's lattice, with the valence edge raised as spin–orbit coupling raises r²SCAN's. The code is our DFT code, but for the channel's lattice and spin–orbit shift and the glass's ε∞, which are VASP's. The optical permittivity is from r²SCAN in VASP.", "check_against_measurements": {"summary": "This method failed its check, against internal photoemission from one group on 12 channels and photoemission from seven groups on silicon. Between channels, a change in the insulator's conduction edge over the channel's valence edge was 0.68 eV off (root mean square), where 0.5 was allowed and predicting no change gives 0.70. A change of insulator was 0.69 eV off for electrons, against 0.64, and 0.87 for holes, against 0.92. Without silica, both were about twice as far off as predicting no change. Against internal photoemission, the conduction edges of insulators other than silica lay 0.5 eV too low on silicon, on average, and 0.5 eV too high on germanium. Barriers for holes were 0.7 eV too high on average, and Al₂O₃'s and HfO₂'s on silicon 0.9 to 2.3 eV too high. Nine of the alloy channels weren't compared, SiGe among them. The channel's gap, which the barrier for electrons subtracts, is unchecked, as are the density, the permittivity and the bonds.", "properties": {}}, "caveats": ["The potential feels no long-range field, and it sets where the ions near the interface end up, and so the interface's dipole. Melting eight pairs again in r²SCAN moved their mean barriers by up to 0.7 eV, and the standard errors leave that out.", "A stack has a gap if r²SCAN gives it over 0.3 eV at its one k-point. The others are averaged in, and the mean is unsound if they are the majority.", "By our own rule, a cell is partly crystallised if its cations' strongest Bragg peak is over half a perfect crystal's. Glassy ones have 0.15 to 0.4 of it, and some lie between.", "The hybrid's gaps of these glasses can miss those of real films by about 2 eV either way. Silica's is 9.9 eV against a measured 8.9 (Afanas'ev and Stesmans, 2000)."], "percent_of_stacks_with_a_gap": 90.0, "channel_gap_ev": 0.618, "values": {"electron_barrier_ev": 0.515, "hole_barrier_ev": 2.828, "insulator_gap_ev": 3.961, "density_g_cm3": 4.948, "optical_permittivity": 4.007}, "standard_errors_of_sampling": {"electron_barrier_ev": 0.107, "hole_barrier_ev": 0.114, "insulator_gap_ev": 0.067, "density_g_cm3": 0.051, "optical_permittivity": 0.032}, "standard_deviation_between_stacks_ev": 0.313, "with_the_glass_edges_from": {"r2scan": {"electron_barrier_ev": -0.098, "hole_barrier_ev": 1.87}, "hse06": {"electron_barrier_ev": 0.256, "hole_barrier_ev": 2.476}, "dielectric_dependent_pbe0_at_rest": {"electron_barrier_ev": 0.598, "hole_barrier_ev": 2.896}}, "partly_crystallised_but_counted_with_the_rest": {"stacks": "0 of 10", "cells_of_the_glass": "0 of 6"}, "definitions": "The barrier for holes is the channel's valence edge less the insulator's, and that for electrons is the insulator's conduction edge less the channel's. By our own rule, the glass's valence edge passes over one filled level for every 20 anions, which in oxides usually puts it 0.2 to 0.7 eV under the highest, and with nitrogen can put it further. Its conduction edge passes over up to as many empty levels that are spread over fewer than ten atoms.", "run_times": ["r²SCAN and HSE06 on the channel's crystal in our DFT code (8 atoms): 44 s on 16 vCPUs (Intel Xeon).", "melt, quench and vibrations of the glass with PET-MAD, 6 runs (123 atoms): 1,016 to 3,246 s each on 4 vCPUs (AMD EPYC, Intel Xeon).", "r²SCAN relaxation of the glass in our DFT code, 6 runs (123 atoms): 162 to 761 s each on 16 vCPUs (AMD EPYC, Intel Xeon).", "levels of the glass in our DFT code, once with HSE06 and twice with dielectric-dependent PBE0, 6 runs (123 atoms): 412 to 1,396 s each on 16 vCPUs (AMD EPYC, Intel Xeon).", "melt and quench of the insulator on the channel with PET-MAD, 10 runs (254 atoms): 1,051 to 1,537 s each on 16 vCPUs (AMD EPYC).", "r²SCAN relaxation of the stack in our DFT code, 10 runs (254 atoms): 310 to 582 s each on 16 vCPUs (AMD EPYC, Intel Xeon)."]}